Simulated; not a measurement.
{"formula": "La2NbO5", "space_group": "I4/m", "property": "Bader charges", "method": {"name": "r²SCAN, with Bader's analysis of the density", "program": "our DFT code", "known_error": "In our tests on over 100 crystals, our DFT code's and VASP's mean charges of an element differed by 0.01 e in the median, and by about 0.3 e at most, in perchlorates, where our DFT code's match a calculation with all the electrons."}, "notes": ["Sites are numbered by element in the order of the structure's list, and are given only where an element's atoms differ by 0.05 e or more.", "A Bader charge is not an oxidation state: in a salt it's usually smaller, and in an alloy it also counts how the atoms share the space.", "Our own script averages the atoms' charges, and gives any maximum of the density on a bond between two like atoms of a non-metal or metalloid to those atoms.", "The remaining notes are on the crystal's structure and ground state.", "The gap in r²SCAN is typically 20 to 30% too narrow, by our tests."], "values": {"mean_charges_e": {"La": 2.2, "Nb": 2.16, "O": -1.31}, "charges_of_unlike_sites_e": {"O1": -1.37, "O2": -1.3}, "mean_basin_volumes_Å3": {"La": 18.6, "Nb": 13.2, "O": 14.9}}, "structure": {"cell": {"a": 8.995, "c": 6.176}, "sites": [["La", "8h", 0.1122, 0.3255, 0], ["Nb", "4e", 0, 0, 0.2749], ["O", "4d", 0, 0.5, 0.25], ["O", "16i", 0.0935, 0.8096, 0.227]], "relaxed_in": "r²SCAN", "starting_structure": "a calculated one from the Open Quantum Materials Database"}, "ground_state": {"method": "r²SCAN", "program": "our DFT code", "energy_above_hull_meV_per_atom": 96, "magnetic_order": "none"}, "run_times": {"this_property": ["Our DFT code, r²SCAN single point with Bader charges (16 atoms, 192 k-points): 22 s on 4 vCPUs (AMD EPYC)."]}}